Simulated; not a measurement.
{"formula": "ZnCr2O4", "space_group": "Fd-3m", "property": "relaxed structure and ground state", "method": {"name": "vdW-DF3-opt2", "program": "VASP 6.6.1", "in_general": "The crystal is relaxed with density functional theory in VASP, a plane-wave PAW code, using vdW-DF3-opt2, a nonlocal van der Waals functional, with spin. DFT starts from a learned potential's guess (PET-MAD or PET-OMat) where that lies near the starting structure, and from the starting structure too where the guess goes far. A few collinear magnetic orders are tried wherever a moment survives, and the relaxation keeps the starting symmetry unless such an order lowers it. All this is at 0 K, for perfectly ordered crystals, without zero-point energy, spin–orbit coupling or a Hubbard U. VASP gives the energies, forces and stresses, and our own optimiser moves the atoms and the cell, with the stress corrected for the finite cutoff.", "caveats": ["This functional's exchange is a GGA's, which makes a magnetic insulator's gap far too narrow, or closes it. In our test rev-vdW-DF2 gave NiCl₂ 1.0 eV, where HSE06 gave 4.2."]}, "notes": ["This functional's exchange is a GGA's, which makes a magnetic insulator's gap far too narrow, or closes it. In our test rev-vdW-DF2 gave NiCl₂ 1.0 eV, where HSE06 gave 4.2."], "values": {"volume_Å3_per_atom": 10.27, "density_g_per_cm3": 5.39, "formation_energy_eV_per_atom": -2.038, "band_gap_eV": 1.58, "least_direct_gap_eV": 1.58, "magnetic_order": "antiferromagnetic", "net_spin_moment_μB_per_formula_unit": 0.0, "largest_atomic_spin_moment_μB": 2.32}, "structure": {"origin_choice": 2, "cell": {"a": 8.316}, "sites": [["Zn", "8a", 0.125, 0.125, 0.125], ["Cr", "16d", 0.5, 0.5, 0.5], ["O", "32e", 0.2613, 0.2613, 0.2613]], "relaxed_in": "vdW-DF3-opt2", "starting_structure": "a measured one from the Crystallography Open Database", "before_relaxation": {"space_group": "Fd-3m", "origin_choice": 2, "cell": {"a": 8.329}, "sites": [["Zn", "8a", 0.125, 0.125, 0.125], ["Cr", "16d", 0.5, 0.5, 0.5], ["O", "32e", 0.2666, 0.2666, 0.2666]]}}, "measured": ["Measured at 298 K: a = 8.329 Å (Levy, American Mineralogist, 2005; COD 9003703). The relaxed volume is 0.5% smaller. In the measured cell, the relaxed fractional coordinates put every atom within 0.08 Å of its measured place."], "notes_on_the_results": {"notes": ["Relaxed ZnCr₂O₄: space group Fd-3m, 14 atoms in the primitive cell, 10.27 Å³ per atom, 5.39 g/cm³", "Neighbours: Zn has 4 O at 1.96 Å [ZnO₄ tetrahedron]. Cr has 6 O at 1.99 Å [CrO₆ octahedron, angles 84 to 96°]. O has 1 Zn at 1.96 Å and 3 Cr at 1.99 Å. The shortest Cr–Cr distance is 2.94 Å, Zn–Cr 3.45 Å and Zn–Zn 3.60 Å.", "Formation energy: −2.038 eV per atom, from hcp Zn (space group P6_3/mmc), antiferromagnetic bcc Cr (space group Im-3m) and O₂ molecules.", "Magnetism: antiferromagnetic, with no net moment. Spins are opposed in 2/3 of the Cr–Cr pairs at 2.94 Å. The spins form (210) layers 0.9 Å apart, two up and two down. The moments within atomic spheres, whose radii are about 0.4 of each atom's shortest bond and so grow with it, are Cr ±2.32 μB.", "This is the lowest state found from six collinear starts. On the structure relaxed from parallel spins, rougher runs with fewer k-points give the states these energies in meV per Cr, by the share of Cr–Cr pairs that are opposed: this order (2/3 at 2.95 Å and 1/3 at 5.11 Å), −63; 2/3 at 2.95 Å and 2/3 at 5.11 Å, −59; half at 2.95 Å and half at 5.11 Å, −45; 1/3 at 2.95 Å and 2/3 at 5.11 Å, −34; parallel, 0. With each relaxed and with the full k-points, this state lies 73 meV per Cr below parallel spins. The list leaves out the state without moments, which lies at +1180.", "This order strains the crystal by up to 0.5% and shifts atoms by up to 0.02 Å, which is averaged out in the structure above.", "Band gap (vdW-DF3-opt2): 1.58 eV, direct. That is in the zone of the magnetic cell, which is twice as large as the crystal's primitive cell and folds its bands."]}, "run_times": {"this_calculation": ["VASP, vdW-DF3-opt2 single point, 7 runs (14 atoms): from 39 s (3×3×3 k-mesh, spin-polarised, light settings) to 1.8 min (128 k-points, spin-polarised) on 16 vCPUs, summing to 7.8 min.", "VASP, vdW-DF3-opt2 single point, 4 runs (28 atoms, spin-polarised): from 3.2 min (32 k-points, light settings) to 4.8 min (64 k-points) on 32 vCPUs (AMD EPYC), summing to 16 min.", "The learned potential PET-OMat, finite-difference Hessian to precondition DFT's relaxation, 4 runs: from 10 s (14 atoms) to 15 s (28 atoms) on 4 vCPUs (AMD EPYC), summing to 47 s.", "VASP, vdW-DF3-opt2 relaxation, 2 runs (14 atoms, spin-polarised, 3 steps): 2.7 min (3×3×3 k-mesh) and 2.9 min (4×4×4 k-mesh) on 16 vCPUs (AMD EPYC).", "VASP, vdW-DF3-opt2 relaxation, 2 runs (28 atoms, 3×3×3 k-mesh, spin-polarised, 4 steps): 7.8 to 8.4 min each on 32 vCPUs (AMD EPYC).", "VASP, vdW-DF3-opt2 single point with band energies (28 atoms, 64 k-points, bands at 106 k-points, spin-polarised): 27 min on 32 vCPUs (AMD EPYC).", "Together these used 35 vCPU-hours."]}}